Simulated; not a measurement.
{"film": "amorphous In–Ga–Zn oxide (In:Ga:Zn = 2:1:3)", "defect": "a proton", "series": "Protons in whole cells of amorphous In–Ga–Zn oxides, from film to film", "method": "Plane-wave PAW DFT in our DFT code, at the one k-point (¼, ¼, ¼) and at the film's own fixed lattice. r²SCAN found the structures, with the middle of a smooth cutoff at 330 eV in the searches and then at 540 eV. HSE06, DD-PBE0 and HISS are single points at those structures, at 510 eV. DD-PBE0 has 1/ε∞ = 0.26 of exact exchange, by the film's calculated ε∞, and HISS is a double range-separated hybrid. An even number of electrons was relaxed without spin, and then tested for a lower magnetic state in r²SCAN, but not in the hybrids. \"HSE06, relaxed\" has each structure converged again in HSE06. The search alone was at the k-point (½, ½, ½). A site is named by the metals about its O in the perfect film. The proton was relaxed from three starts on every O, and from more on the lower ones, with no anneal of the film. The hydride was relaxed in holes throughout the cell, and again about the lowest. A minimum or a hop wasn't kept if its atoms that move over 0.5 Å are 20 or more, and form a chain across the cell, and so join their own images. A glass can relax for good when it's disturbed. So at low or limiting minima the defect was undone and the film relaxed, and any gain of over 0.05 eV was added back there, and at each minimum that is nearer to that film than to the first. That test can miss a gain, so a low site may still owe some of its depth to one. It can also find a gain that a form hadn't taken, which puts that form too high. At −1, H was also searched throughout the cell as a hydroxyl beside two electrons that metals trap, mostly by drawing two metals together as the O between them made way. That search was at (¼, ¼, ¼), and passed over any form whose undoing left the glass itself lower. Each such form has its own correction for images. It had no hops, so how fast it arises is unknown. The table's energies are r²SCAN single points at 540 eV on the search's structures. An O's lowest minimum may also be one that the search for hops came upon, and the low sites were searched hardest. The cell's lowest were relaxed again at 540 eV. A linear fit of ours, of the hybrids' energies to interatomic distances, then picked any further minima of charge +1 that a hybrid might put under the lowest, and up to three of those were converged too. One was passed over if it lay in another relaxed film, or if its own or a neighbour's undoing showed a gain in r²SCAN, or by that fit one of over half its depth in a hybrid. No value is the fit's. A formation energy has the Fermi level at the same method's conduction edge, with the atoms at rest, counts O from ½O₂ and H from ½H₂, and has Kumagai and Oba's correction for a charge's images, as the mean over the cell's converged structures at that charge. The level is the Fermi level at which the lowest forms that were found at the two charges tie, wherever they lie in the cell. It's counted from that edge, so one in the gap is negative. Lengths, charges and harmonic wavenumbers are r²SCAN's. In, Ga and Zn count as bonded to O within 2.65, 2.35 and 2.5 Å, and to H within 2.45, 2.2 and 2.25. A bond to O is broken or made if it passes that by 0.15 Å on both sides.", "film's_making": "The film is modelled by 7 cubic, periodic and stoichiometric cells of 162 atoms, with no surface and no hydrogen of their own. A learned potential cooled each from a melt, at 10 K/ps from 1,900 to 700 K, at no pressure. 3 more of this film's cells were dropped for beginning to crystallise. r²SCAN relaxed the cells to zero pressure, though a cube keeps a shear stress of about 1 GPa, and aged them: it put a vacancy (neutral, and +2) or a proton at each O, or a hydride beside each metal atom, relaxed, undid that and relaxed again, and kept any form that was over 0.04 eV lower with no O–O or metal–metal bond. A wider search can still find lower ones. A sputtered or ALD film isn't made so, and its structure may differ.", "known_errors": "In six cells of different compositions, r²SCAN's search for the proton went on with more starts at every O and about 70% more hops, which lowered the lowest site in one, by 0.06 eV. An anneal by a learned potential, of 32 ps at up to 900 K, then led to a deeper site in two, by 0.12 and 0.18 eV (9 and 15% of the long-range barrier), or in all six, by up to 0.5, if changes that span the cell count. None of those cells was of lowered density. Some of a site's depth in a hybrid may be a gain of the film's that r²SCAN lacks. The remaining tests were of defects at single sites in such films. Forms in five compositions were relaxed again in cells eight times as large, in r²SCAN at the lower cutoff and with no new search. Some bare vacancies then gave their electrons to the band, and fell by 0.4 to 1.5 eV (30% of r²SCAN's gap or more), so the small cell can hold forms that a film wouldn't. They were all three neutral ones whose filled level lay within 0.3 eV of the conduction edge, three of 13 from there to 0.7, and seven of nine at +1 within 0.6, but none of 13 deeper forms. With electrons kept at the defect, 39 levels moved by 0.05 eV (root mean square; 4% of that gap), and 81 formation energies by 0.06, but 20 others, in which more than five atoms move over 0.5 Å, by 0.18 (15%). At the same structures, 16 r²SCAN levels differed in VASP by 0.04 eV, and 40 formation energies by 0.07 (root mean squares; 3 and 5% of the gap). From each method's conduction edge, 29 levels lay on average 0.57 eV higher in r²SCAN than in the RPA with G₀W₀'s edge, and 0.40 higher in HSE06 (19 and 14% of G₀W₀'s gap). DD-PBE0's and HISS's differed from the RPA's by 2 and 5% of it (root mean squares), though their gaps are 17% wider. Those tests were made before the hydroxyl was searched at −1. With about twice the starts its energy stayed within 0.05 eV at 17 of 24 sites, fell at six, by up to 0.3 eV (about 25% of r²SCAN's gap), and rose at one, by 0.4. A site then also starts from the whole cell's other minima, which lowered about one in eight, by a median of 0.3 eV and up to 1.2. Others may be missed by as much. In cells eight times as large, 20 forms with two electrons trapped beside one H were relaxed again too. Five of the nine whose filled level lay over r²SCAN's conduction edge or within 0.3 eV of it gave them to the band, but none of 11 deeper ones. With their electrons kept, their levels moved by 0.05 eV (root mean square; 3% of r²SCAN's gap). With the hydroxyl, 13 r²SCAN levels differed in VASP by 0.02 eV (2% of the gap), and 11 lay on average 0.57 eV over the RPA's, HSE06's 0.36 over, DD-PBE0's 0.04 under and HISS's 0.06 over (19, 12, 1 and 2% of G₀W₀'s gap). The correction for images puts its whole charge at the H, which by a model of two point charges lowers its level by about 0.02 eV.", "lab_check": "We found no measured thermodynamic level or formation energy of this defect in an amorphous film, so those and their trends with composition are unchecked. r²SCAN and HSE06 make H a shallow donor in crystalline ZnO, In₂O₃ and β-Ga₂O₃, as H or muonium is observed to be, while DD-PBE0 and HISS put its (+1/−1) level 0.3 eV under β-Ga₂O₃'s conduction edge. In dense amorphous InGaZnO₄ each method makes the lowest H⁺ stabler than the lowest H⁻ up to the conduction edge, in all eight cells, and in HSE06 no neutral atom was stable at any of 58 sites, as measured carriers and muons imply. A hydroxyl beside two trapped electrons, which was searched after that check, is stabler than the cell's lowest H⁺ at the edge in one of them in DD-PBE0 and HISS, and in none in r²SCAN or HSE06. With no bar set, H⁻'s filled level there (at the 50 or so sites where it stood out from the valence band) was on average 27% shallower in HSE06 than a measured state that grows with H but may be OH's, and 3 to 6% deeper in HISS and DD-PBE0. Five of hydrogen's harmonic wavenumbers in crystalline ZnO and In₂O₃ were 5.3% from measured ones in r²SCAN (root mean square, with the stretches' anharmonicity taken out), which just misses our bar of 5%. HSE06's gap of amorphous InGaZnO₄ is 21% under measured ones, and DD-PBE0's and HISS's are 8 to 9% over.", "cell": {"name": "cell 3", "atoms": "In24 Ga12 Zn36 O90", "side_Å": 12.69, "film's_density_g/cm³": 6.06, "defects_per_cm³": "5e+20"}, "table_in_r²SCAN": {"columns": "the O and its metals; and at its lowest minimum, H's distances to that O and to the next in Å, the furthest move of an atom of the film in Å, and the energy. Energies are in eV, over the table's lowest.", "rows": ["72 In2Ga 0.972 2.43 0.7 0.81", "73 GaZn3 0.988 1.65 0.4 0.81", "74 In2GaZn 0.973 2.36 0.4 0.98", "75 In3Zn 0.998 1.55 0.3 0.71", "76 InZn2 0.971 2.52 0.3 0.73", "77 In2Zn 0.973 2.18 0.2 0.25", "78 In2Zn 0.971 2.40 0.3 0.64", "79 In2Zn 1.016 1.66 0.5 0.38", "80 In2Zn2 0.990 1.76 0.6 0.65", "81 In3 0.973 2.16 0.5 0.44", "82 Ga2Zn 0.972 2.37 0.2 1.16", "83 InZn3 0.973 2.25 1.3 0.45", "84 InGaZn2 1.005 1.61 0.5 0.41", "85 InGaZn 0.973 2.33 0.2 0.78", "86 In2GaZn 0.988 1.78 0.8 0.86", "87 In3Zn 0.979 1.97 0.5 1.10", "88 In2GaZn 1.020 1.60 0.4 0.79", "89 In2Zn 0.999 1.62 0.4 0.34", "90 In2GaZn 1.056 1.42 0.5 0.53", "91 In2GaZn 0.972 2.10 0.5 0.43", "92 InZn3 0.977 2.08 0.5 0.89", "93 InZn2 1.017 1.52 0.4 0.46", "94 In3Zn 0.999 1.74 0.5 0.75", "95 InGaZn2 0.980 2.08 0.8 1.56", "96 InZn4 0.977 2.22 1.1 0.97", "97 In2Zn2 1.009 1.66 0.8 0.56", "98 In2GaZn 0.967 2.21 1.2 1.00", "99 GaZn3 1.012 1.72 1.1 1.06", "100 InGaZn 0.998 1.73 0.7 0.50", "101 In2Zn2 1.017 1.51 0.7 0.19", "102 InZn3 0.984 1.82 1.1 0.42", "103 InGaZn2 0.996 1.83 0.6 1.05", "104 GaZn3 1.008 1.81 0.8 1.25", "105 In2Ga 0.977 1.99 0.9 0.63", "106 InZn3 0.989 1.90 0.6 1.08", "107 InZn3 0.998 1.69 0.7 0.54", "108 In3Zn 0.984 1.90 0.5 0.83", "109 In2Zn2 0.984 1.91 0.6 0.42", "110 In3Ga 1.008 1.52 0.4 0.54", "111 Zn4 0.998 1.81 0.7 0.53", "112 In2Zn 1.002 1.57 0.4 0.13", "113 InGaZn2 1.016 1.68 0.6 0.76", "114 Ga2Zn 1.002 1.60 1.2 0.62", "115 Ga2Zn 0.987 1.84 0.5 0.11", "116 In2Ga 1.034 1.47 0.3 0.71", "117 In2Zn2 0.990 1.80 0.9 0.22", "118 Ga2Zn 0.984 1.91 0.3 0.70", "119 In2GaZn 0.981 1.78 0.3 0.66", "120 In2Zn 0.981 2.12 0.8 0.82", "121 In2Zn2 0.999 1.72 0.6 1.00", "122 InZn3 0.972 2.09 0.8 0.75", "123 In2GaZn 1.041 1.47 0.5 1.14", "124 In2Zn2 0.999 1.68 0.7 1.22", "125 In2Zn2 0.991 1.82 0.9 0.58", "126 GaZn2 0.981 2.21 0.3 1.21", "127 GaZn3 0.992 1.74 1.1 0.94", "128 In2GaZn 1.027 1.55 0.3 1.19", "129 InZn3 1.000 1.69 1.2 0.00", "130 In2Zn2 0.974 2.18 0.8 0.52", "131 InZn3 0.971 2.22 0.9 1.13", "132 InGaZn 0.995 1.88 0.3 0.90", "133 In2Zn2 1.015 1.64 1.0 0.60", "134 InGaZn2 1.012 1.63 0.7 0.73", "135 In4 0.984 1.71 0.9 0.56", "136 InGaZn2 1.037 1.49 0.9 0.65", "137 In2Zn2 0.972 2.33 1.1 0.33", "138 Ga2Zn 0.976 2.21 0.2 1.31", "139 InZn2 1.027 1.59 0.7 0.52", "140 In2Zn 0.967 2.36 0.9 0.41", "141 In3Zn 0.987 1.84 0.5 0.83", "142 In2Ga 0.986 2.01 0.2 0.57", "143 In2GaZn 0.980 2.00 0.7 0.78", "144 InZn3 1.018 1.59 0.7 0.73", "145 In2Zn2 1.008 1.57 0.9 0.66", "146 In2Zn2 1.017 1.60 1.4 0.67", "147 InGa2Zn 0.981 1.91 0.7 1.08", "149 Zn4 0.976 2.14 1.2 0.63", "150 In2GaZn 1.015 1.57 0.8 0.40", "151 In3 0.975 2.00 0.6 0.87", "153 InZn2 0.970 2.51 0.3 0.45", "154 InZn3 0.980 1.95 0.6 1.40", "155 In2Zn 0.983 1.72 0.6 0.89", "156 In2Zn2 1.011 1.62 0.5 0.55", "157 Ga2Zn 0.992 1.79 0.7 1.08", "158 InZn2 0.988 1.75 0.2 0.52", "159 In2Zn2 1.041 1.57 0.6 0.91", "160 Ga2Zn 0.976 2.13 0.4 1.36", "161 Ga2Zn 0.998 1.71 0.7 0.99"], "mean_eV": 0.73, "standard_deviation_eV": 0.31, "mean_by_metals_eV": {"In2Zn": "0.48 at 8 sites", "InZn2": "0.54 at 5 sites", "In2Zn2": "0.60 at 15 sites", "In2Ga": "0.68 at 4 sites", "InGaZn": "0.73 at 3 sites", "InZn3": "0.74 at 10 sites", "In2GaZn": "0.80 at 11 sites", "In3Zn": "0.85 at 5 sites", "InGaZn2": "0.86 at 6 sites", "Ga2Zn": "0.92 at 8 sites", "GaZn3": "1.01 at 4 sites"}}, "O_on_which_no_minimum_was_kept": {"InGa2": 1, "InGaZn2": 1}, "cell's_gap_eV": {"r²SCAN": 1.1, "HSE06": 2.27, "DD-PBE0": 3.06, "HISS": 3.16, "HSE06, relaxed": 2.33}, "lowest_at_charge_+1": [{"site": "O 129 (InZn3)", "its_metals_in_the_perfect_film_(and_how_many_O_each_has)": "Zn at 1.95 Å (4 O), Zn at 1.96 Å (4 O), Zn at 1.96 Å (4 O), In at 2.39 Å (6 O)", "hydrogen_is": "a hydroxyl", "hydrogen": [{"nearest_O_Å": 1.0, "next_O_Å": 1.69, "between_those_O_Å": 2.68, "nearest_O's_metals": "Zn at 2.06 Å (4 O), Zn at 2.07 Å (4 O), Zn at 2.07 Å (4 O)", "Bader_charge_e": 0.61}], "H's_wavenumbers_cm⁻¹": [3011, 1232, 915], "film's_change": {"furthest_move": "O by 1.20 Å", "move_over_0.5_Å": "3 O", "bonds_broken": "1 In–O, 1 Ga–O and 1 Zn–O", "bonds_made": "1 In–O"}, "atoms_within_3.5_Å_xyz": "H 0.00 0.00 0.00; O 0.73 -0.15 -0.66; O -1.07 0.59 1.17; Zn -0.13 1.04 -2.11; Zn 2.14 -1.07 0.55; In 0.01 -0.34 2.71; Zn -0.76 2.49 0.90; O 0.73 -2.28 1.38; Zn 0.79 -1.47 -2.27; Zn -0.71 -2.73 0.19; O -2.34 -1.63 -0.27; O 2.01 0.14 2.04; O -0.70 2.64 -1.11; In -3.04 0.18 0.48; O -0.80 -0.51 -3.16; In 2.43 2.02 1.34; O -0.39 -2.90 -1.85", "formation_energy_eV": {"r²SCAN": -1.16, "HSE06": -1.03, "DD-PBE0": -0.7, "HISS": -0.79, "HSE06, relaxed": -1.01}}, {"site": "O 129 (InZn3)", "its_metals_in_the_perfect_film_(and_how_many_O_each_has)": "Zn at 1.95 Å (4 O), Zn at 1.96 Å (4 O), Zn at 1.96 Å (4 O), In at 2.39 Å (6 O)", "hydrogen_is": "a hydroxyl", "hydrogen": [{"nearest_O_Å": 1.007, "next_O_Å": 1.65, "between_those_O_Å": 2.63, "nearest_O's_metals": "Zn at 1.96 Å (4 O), Zn at 2.04 Å (4 O), Zn at 2.08 Å (4 O)", "Bader_charge_e": 0.62}], "H's_wavenumbers_cm⁻¹": [2907, 1223, 990], "film's_change": {"furthest_move": "O by 1.32 Å", "move_over_0.5_Å": "3 O and 2 Zn", "bonds_broken": "1 In–O, 1 Ga–O and 3 Zn–O", "bonds_made": "1 In–O and 3 Zn–O"}, "atoms_within_3.5_Å_xyz": "H 0.00 0.00 0.00; O 0.79 -0.12 -0.61; O -1.00 0.64 1.15; Zn 0.82 1.70 -1.34; Zn 2.17 -1.10 0.59; Zn 0.74 -1.22 -2.34; In 0.03 -0.34 2.72; O 0.78 -2.31 1.37; Zn -0.65 -2.75 0.18; O -2.29 -1.65 -0.25; Zn -0.72 2.58 0.94; O 2.06 0.10 2.10; In -2.97 0.16 0.50; O -0.57 2.98 -1.03; O -0.24 -2.85 -1.80", "formation_energy_eV": {"r²SCAN": -1.12, "HSE06": -1.07, "DD-PBE0": -0.74, "HISS": -0.88, "HSE06, relaxed": -1.03}}], "lowest_H⁻_at_charge_−1,_from_147_starts": [{"hydrogen_is": "H on metal", "hydrogen": [{"nearest_O_Å": 2.515, "its_metals": "In at 1.88 Å (5 O), In at 2.07 Å (4 O)", "Bader_charge_e": -0.45}], "H's_wavenumbers_cm⁻¹": [1365, 798, 555], "film's_change": {"furthest_move": "O by 0.36 Å"}, "atoms_within_3.5_Å_xyz": "H 0.00 0.00 0.00; In -1.66 -0.66 0.59; In 1.84 0.44 -0.82; O 0.37 0.40 -2.45; O -0.51 -0.92 2.48; O 2.53 -0.25 1.00; O -2.53 0.54 -1.04; Zn -1.12 1.65 -1.99; O 1.32 -2.06 -1.64; In 1.28 0.03 2.71; O -0.82 -2.93 0.60; O -1.18 2.84 -0.43; O -2.27 1.06 1.85; Ga 0.19 -1.40 -2.97; O 0.75 2.09 2.48; O 2.23 2.52 -0.60", "formation_energy_eV": {"r²SCAN": 0.73, "HSE06": 0.64, "DD-PBE0": 0.3, "HISS": 0.32, "HSE06, relaxed": 0.62}}, {"hydrogen_is": "H on metal", "hydrogen": [{"nearest_O_Å": 2.388, "its_metals": "Zn at 1.61 Å (3 O), In at 1.85 Å (5 O)", "Bader_charge_e": -0.41}], "H's_wavenumbers_cm⁻¹": [1782, 883, 409], "film's_change": {"furthest_move": "O by 1.06 Å", "move_over_0.5_Å": "1 O and 1 Zn", "bonds_broken": "1 Zn–O", "bonds_made": "4 Zn–O"}, "atoms_within_3.5_Å_xyz": "H 0.00 0.00 0.00; Zn 1.46 0.42 -0.53; In -0.95 -0.44 1.53; O -1.21 -0.22 -2.05; O 1.13 -1.25 2.06; O 1.04 2.16 -1.38; O -2.10 -2.06 0.42; O -0.62 1.35 2.61; O -2.87 0.55 0.72; In -0.68 1.68 -2.46; O 2.36 -0.54 -2.03; O 3.13 0.65 0.54; In -3.04 -0.74 -1.10", "formation_energy_eV": {"r²SCAN": 1.02, "HSE06": 0.86, "DD-PBE0": 0.51, "HISS": 0.46, "HSE06, relaxed": 0.83}}], "level_(+1/−1)_with_H⁻_alone_at_−1,_from_the_conduction_edge_eV": {"r²SCAN": 0.95, "HSE06": 0.86, "DD-PBE0": 0.52, "HISS": 0.6, "HSE06, relaxed": 0.82}, "methods_agree_on_its_sign": true, "lowest_hydroxyls_beside_two_trapped_electrons_at_charge_−1,_from_405_starts": [{"hydrogen_is": "a hydroxyl", "hydrogen": [{"nearest_O_Å": 0.979, "next_O_Å": 1.93, "between_those_O_Å": 2.85, "nearest_O's_metals": "In at 2.17 Å (5 O), In at 2.24 Å (5 O), In at 2.45 Å (4 O)", "Bader_charge_e": 0.59}], "trapped_electrons": {"of_the_highest_filled_level": "Ga with 3 O has 21% (and gains 0.71 e), In with 4 O has 15% (and gains 0.46 e)", "closest_of_those_metals": "Ga–In at 2.67 Å, against 3.35 in the perfect film"}, "H's_wavenumbers_cm⁻¹": [3468, 1087, 760], "film's_change": {"furthest_move": "O by 2.22 Å", "move_over_0.5_Å": "1 O", "bonds_broken": "1 In–O and 1 Ga–O", "bonds_made": "1 In–O"}, "atoms_within_3.5_Å_xyz": "H 0.00 0.00 0.00; O 0.34 -0.92 -0.01; O -0.83 1.58 -0.74; O -1.87 -0.33 1.57; In -1.54 -1.99 0.12; Zn -0.79 0.46 -2.36; O 1.12 0.84 2.18; In 2.24 -0.73 -1.18; O -2.23 -0.68 -1.41; Zn 1.71 2.07 0.76; In 1.47 -1.33 2.13; O 0.70 -0.79 -2.77; In -2.82 1.11 -0.04; O 2.58 1.34 -0.91; In -0.87 1.41 2.65; O 2.96 -1.45 0.61", "formation_energy_eV": {"r²SCAN": 0.31, "HSE06": 0.22, "DD-PBE0": -0.12, "HISS": 0.03, "HSE06, relaxed": 0.2}, "notes": ["The film doesn't go back once this form is undone, but in r²SCAN stays 1.08 eV over where it began, which could hide a gain of its own."]}, {"hydrogen_is": "a hydroxyl", "hydrogen": [{"nearest_O_Å": 0.969, "next_O_Å": 2.12, "between_those_O_Å": 2.9, "nearest_O's_metals": "Zn at 1.91 Å (4 O), Zn at 1.98 Å (4 O)", "Bader_charge_e": 0.58}], "trapped_electrons": {"of_the_highest_filled_level": "In with 3 O has 27% (and gains 0.80 e), In with 4 O has 8% (and gains 0.18 e)", "closest_of_those_metals": "In–In at 3.05 Å, against 4.48 in the perfect film"}, "H's_wavenumbers_cm⁻¹": [3656, 882, 690], "film's_change": {"furthest_move": "In by 1.28 Å", "move_over_0.5_Å": "1 In", "bonds_broken": "2 In–O"}, "atoms_within_3.5_Å_xyz": "H 0.00 0.00 0.00; O -0.66 0.29 0.65; O 1.98 -0.76 0.08; Zn -2.34 0.60 -0.21; Zn -0.92 -1.17 1.97; O -0.52 -2.02 -1.88; In 1.05 -2.63 -0.39; O -0.74 -2.77 0.76; Ga 2.30 -0.41 1.86; In 1.96 2.28 -0.04; O -2.17 0.74 -2.19; O 0.87 -0.98 2.96; O 0.37 2.88 -1.56; Ga -1.88 -2.69 -0.72; O -3.05 -1.41 -0.17; O 2.44 1.39 1.94", "formation_energy_eV": {"r²SCAN": 0.55, "HSE06": 0.34, "DD-PBE0": 0.01, "HISS": 0.16, "HSE06, relaxed": 0.31}, "notes": ["Here, in r²SCAN, the highest filled level lies over the conduction edge or within 0.3 eV of it, so in a larger cell the band may take its electrons."]}], "that_level_with_the_lower_of_H⁻_and_a_hydroxyl_beside_two_trapped_electrons_eV": {"r²SCAN": 0.74, "HSE06": 0.65, "DD-PBE0": 0.31, "HISS": 0.46, "HSE06, relaxed": 0.61}, "methods_agree_on_that_one's_sign": true, "notes": ["The defect was undone at 84 minima of charge +1, and the film gained under 0.05 eV at each."], "run_times": ["rough r²SCAN relaxations of a search, in our DFT code, 179 runs (162 to 163 atoms): 70 to 4,267 s each on 4 vCPUs (AMD EPYC, Intel Xeon).", "r²SCAN single points at the search's sites, with the search for lower states, in our DFT code, 4 runs (163 atoms): 2,003 to 2,652 s each on 8 vCPUs (AMD EPYC).", "r²SCAN relaxation and single point, in our DFT code, 14 runs (162 to 163 atoms): 128 to 405 s each on 8 vCPUs (AMD EPYC, Intel Xeon).", "single points in HSE06, DD-PBE0, HISS, with the search for lower states, in our DFT code, 34 runs (162 to 163 atoms): 38 to 67 s each on one H100.", "HSE06 relaxation and single point, in our DFT code, 13 runs (162 to 163 atoms): 22 to 35 s each on one H100.", "single points in r²SCAN, HSE06, DD-PBE0, HISS, with the search for lower states, in our DFT code (162 atoms): 111 s on one H100.", "single points in HSE06, with the search for lower states, in our DFT code (162 atoms): 37 s on one H100.", "the whole cell's rough r²SCAN force constants, by finite differences, in our DFT code, 28 runs (163 atoms): 118 to 185 s each on one H100.", "r²SCAN saddle search and single point, in our DFT code, 21 runs (163 atoms): 190 to 774 s each on 8 vCPUs (AMD EPYC, Intel Xeon).", "HSE06 saddle search and single point, in our DFT code, 21 runs (163 atoms): 28 to 66 s each on one H100.", "the molecule H₂ in each method, in our DFT code (2 atoms): 46 s on one H200.", "r²SCAN force constants by finite differences, in our DFT code, 11 runs (163 atoms): 181 to 835 s each on 8 vCPUs (AMD EPYC, AMD EPYC 9755, Intel Xeon)."]}